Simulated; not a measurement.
{"formula": "PbEuCu2F8", "space_group": "I422", "property": "magnetic ground state among collinear orders", "method": {"name": "r²SCAN", "program": "dft", "known_error": "On compounds whose moments are Eu's in our tests, it told rightly whether a magnet has a net moment or is an antiferromagnet in 40 of 65, gave a net moment to 25 of the 51 antiferromagnets, and gave moments to all 6 that have no magnetic order. Its competing phases and elements may have used any of our builds. Put on one zero, their energies agreed within 0.13 meV per atom in nine of ten, but about one magnetic run in fifty ended in another state."}, "notes": ["The moments are spins alone, and a site's is that within a sphere whose radius is about 0.4 of its atom's shortest bond.", "The values with spin–orbit coupling rest on a further run, with no atom moved and the spins started along c. All the others leave it out.", "The polarisation is averaged over about 0.1 eV.", "r²SCAN can make the volume of a compound of divalent Eu 5% too small. It also binds trivalent Eu too weakly, by about 0.6 eV for each Eu atom beyond its usual error, in our test against measurement.", "r²SCAN can give a metal moments that are too large, or that the real one lacks, and can choose the wrong order."], "caution": "Some of these results are doubtful; see the notes after them.", "values": {"magnetic_order": "ferrimagnetic", "kind_of_order_is_decided_in_this_method": true, "net_moment_μB_per_formula_unit": 5.0, "magnetisation_T": 0.34, "site_moments_μB": {"Eu": 6.32, "Cu": -0.59, "F": -0.04}, "spin_polarisation_at_fermi_level_percent": 100, "whole_band_gap_of_the_insulating_spin_eV": 4.47, "with_spin_orbit": {"sizes_of_spin_moments_μB": {"Eu": 6.29, "Cu": 0.59}, "net_spin_moment_μB_per_formula_unit": 4.98}, "without_it_on_the_same_k_points": {"sizes_of_spin_moments_μB": {"Eu": 6.32, "Cu": 0.59}, "net_spin_moment_μB_per_formula_unit": 5.0}, "list_of_orders": [{"order": "the ground state's order (spins opposed in none of the Cu–Cu pairs at 4.01 Å, none at 5.31 Å and all of the Cu–Eu pairs at 3.88 Å)", "energy_meV_per_magnetic_atom": -32}, {"order": "spins opposed in half of the Cu–Cu pairs at 4.01 Å, half at 5.31 Å and 3/4 of the Cu–Eu pairs at 3.88 Å", "energy_meV_per_magnetic_atom": -25}, {"order": "spins opposed in half of the Cu–Cu pairs at 4.01 Å, none at 5.31 Å and half of the Cu–Eu pairs at 3.88 Å", "energy_meV_per_magnetic_atom": -19.6}, {"order": "spins opposed in all of the Cu–Cu pairs at 4.01 Å, none at 5.31 Å and half of the Cu–Eu pairs at 3.88 Å", "energy_meV_per_magnetic_atom": -18.5}, {"order": "parallel spins", "energy_meV_per_magnetic_atom": 0}]}, "structure": {"cell": {"a": 5.66, "c": 10.627}, "sites": [["Pb", "2a", 0, 0, 0], ["Eu", "2b", 0, 0, 0.5], ["Cu", "4d", 0, 0.5, 0.25], ["F", "16k", 0.1643, 0.3152, 0.6234]], "relaxed_in": "r²SCAN", "starting_structure": "a guess, made by putting other elements into another crystal's structure, and relaxing or resizing it with learned potentials"}, "ground_state": {"method": "r²SCAN", "program": "dft", "energy_above_hull_meV_per_atom": 11}, "notes_on_the_results": {"notes": ["By their coarse meshes of k-points, the list's energies can be several meV off.", "Its Eu has a moment of about 6 μB, which marks it as trivalent, or nearly so. The real trivalent ion has no moment in its ground state, since its orbital moment, which is left out here, cancels its spin. r²SCAN also puts its one empty majority-spin 4f level at or just above the Fermi level, which closes any real gap or makes it far too narrow.", "Spins are opposed in all of the Cu–Eu pairs at 3.88 Å and in none of the Cu–Cu pairs at 4.00 Å.", "This is the lowest state found from 13 collinear starts. The list's distances and energies, per Eu or Cu atom, are from rougher runs with fewer k-points, on the structure relaxed from parallel spins. With the two compared states relaxed and with the full k-points, this state lies 32 meV per Eu or Cu atom below parallel spins. The list leaves out further states, from −18.8 up.", "The ground state's Fermi level lies about 0.1 eV above a gap of about 0.3 eV, with 1 electron between them for every 12 atoms. It is a half-metal, with its gap in the minority spin. r²SCAN puts europium's filled 4f states too high, which often closes a gap, and then makes its magnetic order and spin polarisation unreliable. In that functional the crystal's electrons nearly fill whole bands, so the real one may well be a semiconductor."]}}